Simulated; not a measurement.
{"what": "the Si 2p and O 1s XPS lines at a defect", "defect": "a vacancy of O", "place": "4.0 Å into the amorphous SiO₂ from interface 2, 4H-SiC(11-20) under SiO₂", "stack": "SiO₂ on 4H-SiC(11-20)", "series": ["XPS lines: the O vacancy in a stack of SiO₂ on 4H-SiC(11-20), by its depth at interface 2, 4H-SiC(11-20) under SiO₂"], "model": "The clean cell has 247 atoms and is 10.7 × 10.1 Å in the plane. It repeats 15 Å of 4H-SiC and 11 Å of amorphous SiO₂, with no vacuum. In the plane the 4H-SiC has r²SCAN's lattice constant (a = 3.078 Å). The film is one small, fully bonded network of about 2.2 g/cm³, which stands in for the glass. Interface 1 has seven Si–O, four C–Si and three C–O bonds to the film. Interface 2 has seven Si–O, five C–Si and two C–O bonds to the film. The cell is one of 48 networks that were annealed by switching bonds under a model of springs, with four H atoms on chosen sorts of site. The learned potential PET-MAD relaxed the lowest, and r²SCAN chose among eight for a low energy, a clean gap, a small field in the channel and a usual density. The cell was aged until 47 anneals and pushes with PET-MAD proposed nothing that r²SCAN put 0.01 eV lower. r²SCAN then relaxed its atoms and its period. A real interface has many local structures, and this is only one.", "method": "XPS binding energies by ΔSCF in VASP 6.6.1, with plane waves to 420 eV and PAW potentials, in the screened hybrid HSE06, the meta-GGA r²SCAN and the GGA PBEsol, each self-consistent. A binding energy is the total energy with one core electron taken from one atom, less the ground state's, with the atoms held. The valence electrons relax about the hole. The hole is spherical and has no spin, and the other core electrons are frozen, so there are no multiplets, spin–orbit splittings, satellites or widths. The structures were relaxed beforehand in our DFT code's HSE06. The runs have the one k-point (¼, ¼, ¼). The electron leaves the cell, and the hole's periodic images are removed by this study's own solution of Komsa and Pasquarello's model, with the layers' calculated optical permittivities. That leaves a lone hole at its nearest interface, with the thick layer on each side going on for ever, and with any layer of under 8.5 Å between them as it is. No layer has free carriers. The defect has the lowest form that a search found near its site, from starts that were built by rule or proposed by learned potentials. It's named as it was built, and its bonds show what it became. Only a few of the added and near atoms have a hole. Most near ones were picked for a bond to an added atom or for the largest change of their potential in our DFT code, so they aren't typical. Each charge has the spin that a search for lower electronic states found in our DFT code, and keeps it with the hole. Of the charges that stayed at the defect, those given are up to three that HSE06 has lowest as the Fermi level crosses the gap of 4H-SiC, with the one at its top, and the neutral one of a bare O vacancy. None under −4 was tried, and those over +4 only for some impurities and added protons. The defect's own images are removed by that model too, with static permittivities, and its cell is lined up with the clean stack at the far atoms. The PAW files are C, H, O and Si_GW. VASP's warning from BRMIX comes once, as a charged cell's run starts from neutral atoms' densities, and is harmless there. Where mixing didn't settle, a run went on by direct minimisation, and any error from FEXCP is that first try's.", "known_errors": "Against measurements, this study's HSE06 values (r²SCAN's at metals) were off on average by 0.32 eV (28.4%) in 55 shifts of atoms at interfaces or defects (with the right sign in 50 of the 51 of 0.3 eV or more), 0.33 eV (12.1%) in 16 shifts between layers (with the right sign in 16 of the 16 of 0.3 eV or more) and 0.42 eV (42% of a typical shift of 1 eV) in 38 lines counted from another element's or from a metal's Fermi level. Our marks are 25% with nine right signs in ten for each of the first two groups, and 0.5 eV for the third. By those, the first misses. Without GeO₂'s values, whose miss led us to change Ge's PAW file, the first group was 0.29 eV (26.6%) off, and the first misses. 49 more measured values have no calculated one. A measured peak's assignment to a bonding is itself often inferred, and some were measured on another shell, as Ga's and Ge's 3d. Of the shifts in the first two groups, Si's 36 were 0.20 eV (10.8%) off; O's 12 were 0.50 eV (32.1%) off. As a test of the frozen core, HSE06's shifts between gas molecules were set against all-electron ΔSCF in PySCF: Si 2p was, on average over 5 shifts, 0.26 eV (12%) too large; O 1s was, on average over 15 shifts, 0.02 eV (1%) off. In r²SCAN, a cell of twice the area moved six shifts in three clean stacks by up to 0.04 eV (4% of a shift of 1 eV), and a 4 × 4 mesh of k-points by up to 0.01. A shift between two layers includes this model's interface dipole. Its error can only be judged from the band offsets, which have the functional's own error too. Over this study's defects the size checks average 0.02, 0.03 and 0.07 eV at charges 0, ±1 and ±2 (about 9, 3 and 6% of the initial-state changes), though far-reaching forms have none. At ±3 and ±4, where few have one, the correction for the defect's images averages 0.4 eV (25%). No higher charge has one, so those are the least sure. ", "notes": ["No value is given where it wasn't run, as r²SCAN's hole had drawn electrons into an empty level. That is so in HSE06 for Si174 in charge +2.", "No value is given where the hole pulls an empty level under the filled ones, and draws electrons into it, which sudden photoemission need not do. That is so in r²SCAN and PBEsol for Si174 in charge +2."], "conventions": "A shift is positive where the binding energy is higher, and counts from a layer's mean line in the clean stack: Si 2p from that of the 4H-SiC and O 1s from that of the amorphous SiO₂. A mean line is that of the layer's regular inner atoms, with their mean initial state and the mean screening of up to three of them. A shift's initial-state part is that of the core's Kohn–Sham level in the ground state, and its final-state part is the rest, which comes from how the hole is screened. Each binding energy is calculated as a difference from the same line in a gas, and put on an absolute scale by the measured Si 2p at 107.3 eV in SiH₄ (as given in Ozaki, arXiv:1607.05544, 2016) and O 1s at 539.9 eV in H₂O (as given in Huang, J. Chem. Theory Comput., 20, 7990, 2024). A shift uses no measured value. The valence edge of 4H-SiC is its bulk's, at the layer's middle in the clean stack, in each functional's own bands, and a crystal's includes spin–orbit coupling. Its distance from this cell's last filled level is our DFT code's, with r²SCAN's for PBEsol. A measurement from the Fermi level is higher by that level's height over the edge. An IAO charge is an atom's charge in our DFT code's intrinsic atomic orbitals, in HSE06, without the hole. Atoms keep their numbers in the clean stack. A depth counts from the plane that divides two layers, which an interface's own atoms can lie on either side of. Both interfaces are 4H-SiC(11-20) under SiO₂. Added atoms follow the last. A change is an atom's binding energy with the defect, less its own in the clean stack. Places in Å count from the defect's centre, with z across the layers. A size check is what a cell of twice the area, relaxed again, would add to a line's initial-state part, going by the potential at that atom in our DFT code's HSE06. The values don't include it.", "mean_lines_of_the_clean_stack": [{"line": "Si 2p", "layer": "4H-SiC", "inner_atoms": 48, "of_which_a_hole_counts_in_the_mean": 1, "shift_eV": "the zero", "Si 2p binding energy from the valence edge of 4H-SiC, eV": {"HSE06": 99.23, "r²SCAN": 99.61, "PBEsol": 99.81}, "standard_deviation_of_their_initial_state_shifts_in_PBEsol_eV": 0.04, "slope_of_the_layer's_initial_state_shifts_along_z_in_PBEsol_eV_per_nm": -0.04, "part of the line that is screening by the other layers, in the continuum model, eV": 0.04}, {"line": "Si 2p", "layer": "amorphous SiO₂", "inner_atoms": 14, "of_which_a_hole_counts_in_the_mean": 3, "shift_eV": {"HSE06": 2.46, "r²SCAN": 2.53, "PBEsol": 2.36}, "Si 2p binding energy from the valence edge of 4H-SiC, eV": {"HSE06": 101.69, "r²SCAN": 102.14, "PBEsol": 102.17}, "standard_deviation_of_their_initial_state_shifts_in_PBEsol_eV": 0.17, "slope_of_the_layer's_initial_state_shifts_along_z_in_PBEsol_eV_per_nm": -0.17, "part of the line that is screening by the other layers, in the continuum model, eV": -0.17}, {"line": "O 1s", "layer": "amorphous SiO₂", "inner_atoms": 26, "of_which_a_hole_counts_in_the_mean": 3, "shift_eV": "the zero", "O 1s binding energy from the valence edge of 4H-SiC, eV": {"HSE06": 530.8, "r²SCAN": 531.32, "PBEsol": 531.57}, "standard_deviation_of_their_initial_state_shifts_in_PBEsol_eV": 0.13, "slope_of_the_layer's_initial_state_shifts_along_z_in_PBEsol_eV_per_nm": -0.17, "part of the line that is screening by the other layers, in the continuum model, eV": -0.19}], "the_same_atoms_in_the_clean_stack": [{"atom": "Si174", "place": "3.7 Å into the amorphous SiO₂ from interface 2", "bonds_angstrom": {"O221": 1.611, "O217": 1.616, "O225": 1.618, "O211": 1.623}, "iao_charge": 1.85, "Si 2p shift, eV": {"HSE06": 2.53, "r²SCAN": 2.61, "PBEsol": 2.41}, "parts_of_PBEsol's_shift_eV": {"initial_state": 0.91, "final_state": 1.5}}, {"atom": "Si190", "place": "4.5 Å into the amorphous SiO₂ from interface 2", "bonds_angstrom": {"O246": 1.608, "O232": 1.614, "O245": 1.616, "O225": 1.622}, "iao_charge": 1.84, "Si 2p shift, eV": {"HSE06": 2.4, "r²SCAN": 2.47, "PBEsol": 2.3}, "parts_of_PBEsol's_shift_eV": {"initial_state": 0.75, "final_state": 1.55}}, {"atom": "O237", "place": "4.7 Å into the amorphous SiO₂ from interface 2", "bonds_angstrom": {"Si172": 1.607, "Si188": 1.607}, "bond_angles_degrees": [145], "iao_charge": -0.93, "O 1s shift, eV": {"HSE06": -0.1, "r²SCAN": -0.1, "PBEsol": -0.09}, "parts_of_PBEsol's_shift_eV": {"initial_state": -0.04, "final_state": -0.05}}], "with_the_defect": [{"charge": "+2", "net_spin_moment_mu_B": 0, "Fermi levels at which our DFT code's HSE06 has it lowest of the charges that stayed at the defect, in eV over the valence edge of 4H-SiC where that layer comes nearest, in a gap of 3.13 eV": [0.0, 0.75], "place": "4.0 Å into the amorphous SiO₂ from interface 2", "new_bonds_angstrom": {"Si188–O226": 1.74, "Si190–O237": 1.62}, "broken_bonds_angstrom": {"Si188–O237": 3.28}, "atoms_with_a_hole": [{"atom": "Si174", "which": "2.0 Å from the defect's centre", "place": "3.7 Å into the amorphous SiO₂ from interface 2", "bonds_angstrom": {"O217": 1.55, "O221": 1.555, "O211": 1.557}, "bond_angles_degrees": [116, 120, 123], "iao_charge": 1.92, "size_check_eV": 0.17}, {"atom": "Si190", "which": "2.8 Å from the defect's centre", "place": "5.1 Å into the amorphous SiO₂ from interface 2", "bonds_angstrom": {"O246": 1.614, "O245": 1.616, "O237": 1.623, "O232": 1.643}, "iao_charge": 1.85, "Si 2p shift, eV": {"HSE06": 3.67, "r²SCAN": 3.73, "PBEsol": 3.47}, "parts_of_PBEsol's_shift_eV": {"initial_state": 1.97, "final_state": 1.5}, "change_eV": {"HSE06": 1.28, "r²SCAN": 1.26, "PBEsol": 1.18}, "parts_of_PBEsol's_change_eV": {"initial_state": 1.23, "final_state": -0.05}, "size_check_eV": 0.04}, {"atom": "O237", "which": "4.3 Å from the defect's centre", "place": "5.4 Å into the amorphous SiO₂ from interface 2", "bonds_angstrom": {"Si190": 1.623, "Si172": 1.641}, "bond_angles_degrees": [132], "iao_charge": -0.92, "O 1s shift, eV": {"HSE06": 1.03, "r²SCAN": 1.01, "PBEsol": 0.93}, "parts_of_PBEsol's_shift_eV": {"initial_state": 1.03, "final_state": -0.1}, "change_eV": {"HSE06": 1.12, "r²SCAN": 1.1, "PBEsol": 1.02}, "parts_of_PBEsol's_change_eV": {"initial_state": 1.07, "final_state": -0.05}, "size_check_eV": 0.13}], "near_atoms_angstrom": {"Si174": [-1.66, 1.15, 0.28], "O217": [-0.85, 1.9, -0.81], "O232": [2.22, 0.61, 0.5], "O245": [1.39, 0.74, -2.12], "O221": [-1.32, 1.51, 1.76], "O211": [-2.72, 0.09, -0.12], "O195": [0.73, -2.68, -0.13], "Si190": [2.56, 0.31, -1.08], "O194": [-1.88, -1.14, -2.25], "O246": [2.67, -1.29, -1.25], "Si183": [1.56, -2.45, -1.51], "O201": [0.54, -1.99, -2.68], "Si188": [2.58, 1.69, 1.62], "O200": [2.03, -1.89, 2.3], "Si169": [-3.23, -0.78, -1.48], "Si173": [-0.37, -3.64, 0.54], "Si176": [-1.17, 2.72, -2.22], "O237": [3.81, 1.3, -1.39]}, "PBEsol's initial-state changes of the near atoms' lines, with no hole, eV": {"Si174 2p": 2.73, "O217 1s": 2.47, "O232 1s": 1.53, "O245 1s": 1.03, "O221 1s": 2.49, "O211 1s": 2.53, "O195 1s": 0.91, "Si190 2p": 1.23, "O194 1s": 1.34, "O246 1s": 1.25, "Si183 2p": 1.13, "O201 1s": 0.97, "Si188 2p": 1.61, "O200 1s": 0.94, "Si169 2p": 1.46, "Si173 2p": 0.73, "Si176 2p": 1.48}}, {"charge": "0", "net_spin_moment_mu_B": 0, "Fermi levels at which our DFT code's HSE06 has it lowest of the charges that stayed at the defect, in eV over the valence edge of 4H-SiC where that layer comes nearest, in a gap of 3.13 eV": [0.75, 3.13], "place": "4.0 Å into the amorphous SiO₂ from interface 2", "new_bonds_angstrom": {"Si174–Si190": 2.46}, "atoms_with_a_hole": [{"atom": "Si174", "which": "1.4 Å from the defect's centre", "place": "3.8 Å into the amorphous SiO₂ from interface 2", "bonds_angstrom": {"O217": 1.632, "O221": 1.638, "O211": 1.638, "Si190": 2.464}, "iao_charge": 1.4, "Si 2p shift, eV": {"HSE06": 1.94, "r²SCAN": 1.96, "PBEsol": 1.86}, "parts_of_PBEsol's_shift_eV": {"initial_state": 0.83, "final_state": 1.03}, "change_eV": {"HSE06": -0.59, "r²SCAN": -0.65, "PBEsol": -0.55}, "parts_of_PBEsol's_change_eV": {"initial_state": -0.08, "final_state": -0.47}, "size_check_eV": 0.0}, {"atom": "Si190", "which": "1.3 Å from the defect's centre", "place": "4.5 Å into the amorphous SiO₂ from interface 2", "bonds_angstrom": {"O246": 1.622, "O232": 1.626, "O245": 1.631, "Si174": 2.464}, "iao_charge": 1.39, "Si 2p shift, eV": {"HSE06": 1.75, "r²SCAN": 1.77, "PBEsol": 1.69}, "parts_of_PBEsol's_shift_eV": {"initial_state": 0.62, "final_state": 1.07}, "change_eV": {"HSE06": -0.65, "r²SCAN": -0.7, "PBEsol": -0.6}, "parts_of_PBEsol's_change_eV": {"initial_state": -0.13, "final_state": -0.47}, "size_check_eV": 0.0}, {"atom": "O237", "which": "4.6 Å from the defect's centre", "place": "4.7 Å into the amorphous SiO₂ from interface 2", "bonds_angstrom": {"Si188": 1.607, "Si172": 1.609}, "bond_angles_degrees": [144], "iao_charge": -0.93, "O 1s shift, eV": {"HSE06": -0.12, "r²SCAN": -0.12, "PBEsol": -0.11}, "parts_of_PBEsol's_shift_eV": {"initial_state": -0.05, "final_state": -0.06}, "change_eV": {"HSE06": -0.03, "r²SCAN": -0.02, "PBEsol": -0.02}, "parts_of_PBEsol's_change_eV": {"initial_state": -0.01, "final_state": -0.01}, "size_check_eV": 0.02}], "near_atoms_angstrom": {"Si190": [1.22, 0.16, -0.51], "Si174": [-1.0, 0.97, 0.19], "O246": [1.78, -1.35, -0.7], "O211": [-2.36, 0.14, -0.15], "O232": [2.27, 0.76, 0.58], "O221": [-1.11, 1.47, 1.74], "O245": [1.36, 0.77, -2.01], "O217": [-1.02, 2.3, -0.76], "O195": [0.04, -3.13, -0.44], "Si183": [1.15, -2.61, -1.47], "O194": [-1.93, -1.11, -2.35], "Si169": [-3.11, -0.67, -1.35], "O200": [1.95, -1.8, 2.31], "O201": [0.46, -2.07, -2.83], "Si176": [-1.26, 2.67, -2.32], "O222": [-1.32, -1.3, 3.39], "Si188": [3.28, 2.01, 0.67], "O237": [4.03, 2.05, -0.75]}, "PBEsol's initial-state changes of the near atoms' lines, with no hole, eV": {"Si190 2p": -0.13, "Si174 2p": -0.08, "O246 1s": -0.01, "O211 1s": 0.02, "O232 1s": -0.03, "O221 1s": 0.08, "O245 1s": 0.0, "O217 1s": 0.02, "O195 1s": -0.01, "Si183 2p": 0.01, "O194 1s": -0.03, "Si169 2p": 0.01, "O200 1s": -0.01, "O201 1s": -0.03, "Si176 2p": -0.03, "O222 1s": 0.02, "Si188 2p": -0.04}}], "agreement_of_the_functionals_on_the_changes": {"margin": 0.1, "all methods": {"on_each_atom's_sign": {"agree": 4, "disagree": 0, "too_close_to_tell": 1}, "on_each_pair's_order": {"agree": 9, "disagree": 0, "too_close_to_tell": 1}}, "r²SCAN against HSE06": {"on_each_atom's_sign": {"agree": 4, "disagree": 0, "too_close_to_tell": 1}, "on_each_pair's_order": {"agree": 9, "disagree": 0, "too_close_to_tell": 1}, "mean_difference": -0.028, "mean_absolute_difference_as_percent_of_the_mean_size": 4.4, "mean_absolute_difference_in_changes_between_atoms_as_percent_of_their_mean_size": 3.1}, "PBEsol against HSE06": {"on_each_atom's_sign": {"agree": 4, "disagree": 0, "too_close_to_tell": 1}, "on_each_pair's_order": {"agree": 9, "disagree": 0, "too_close_to_tell": 1}, "mean_difference": -0.02, "mean_absolute_difference_as_percent_of_the_mean_size": 8.2, "mean_absolute_difference_in_changes_between_atoms_as_percent_of_their_mean_size": 7.9}}, "median minutes for one hole on 32 CPUs, with each functional starting from the last one's orbitals": {"PBEsol": 2.4, "r²SCAN": 3.1, "HSE06": 14.4}, "run_times": ["single points of the ground state in VASP, in PBEsol, then r²SCAN, then HSE06, 3 runs (246 to 247 atoms): 1,082 to 2,403 s each on 32 vCPUs (AMD EPYC).", "single points with a core hole in VASP, in PBEsol, then r²SCAN, then HSE06, 15 runs (246 to 247 atoms): 864 to 1,616 s each on 32 vCPUs (AMD EPYC, Intel Xeon).", "single points with a core hole in VASP, in PBEsol, then r²SCAN (246 atoms): 1,440 s on 32 vCPUs (Intel Xeon)."]}